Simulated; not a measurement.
{"property": "core-level binding energies and their shifts (XPS)", "surface": "amorphous SiO₂ with 4.1 F per nm²", "species": "Hf(OMe)4 (tetramethoxohafnium), after a reaction on the surface. It is split into C3H9HfO3 (bonded to the surface's O) and CH3O (bonded to the surface's Si). Within the adsorbate 1 Hf–O bond opened. Within the slab 1 Si–O bond opened.", "structure_from": "r²SCAN+rVV10 in our DFT code relaxed it, after a search with a learned potential. That search was for the whole adsorbate and met this product on the way, so other products may lie lower, and the barrier to it wasn't calculated. In that functional it lies at -1.58 eV from the clean slab and the free adsorbate.", "series": ["Core levels of the products of the adsorption of compounds of Hf on amorphous SiO₂ with 4.1 F per nm², changing the ligands", "Core levels of the products of the adsorption of Hf(OMe)4 on amorphous SiO₂, changing how the surface is ended"], "slab": "The slab was cut from a glass that the learned potential PET-MAD-S 1.6 quenched from the melt, and that r²SCAN+rVV10 relaxed to zero stress. Its lower part is held, and the cut bonds there are capped with H or OH. That potential chose which silanols to condense, and annealed the top, and r²SCAN+rVV10 then chose among several forms. F took the place of every silanol's OH, and one Si bears two. Here its cell has 58 O, 29 Si, 18 H, 6 F, Hf and 4 C in all, on 1.45 nm², which makes 0.69 of the added species per nm². This is one patch of 1.5 nm² of one glass, whose sites differ from each other and from other patches'. It has strained small rings, and hollows about 5 Å deep. Its highest filled level lies at its back. The clean face is metastable, as a rearranged form of a slab of 95 atoms lies about 1.6 eV lower in r²SCAN+rVV10.", "definition": "A binding energy is the energy that takes one electron out of that atom's core shell, with the other electrons relaxed and the nuclei held, as in the main line of an X-ray photoelectron spectrum (XPS). It counts from the clean face's vacuum level, with the substrate's own lines held where they are on the clean face, as spectra are aligned in practice. A measured spectrum counts from the sample's Fermi level, and so lies several eV lower, so it's the distances between the lines here, the substrate's included, that compare with one. A shift is this line less the other, so that a positive one is a higher binding energy. Its initial-state part is the change in the depth of the shell's Kohn–Sham level without a hole, and its final-state part is the rest, which is negative where the hole is better screened. Satellites, multiplets and vibrations are left out.", "method": "Plane-wave PAW DFT in VASP 6.6.1, in r²SCAN, HSE06 and PBEsol, all on that one structure, with a cutoff of 450 eV, real-space projectors, Gaussian smearing of 0.05 eV, the Γ point, and the Coulomb kernel cut off across the vacuum. The PAW files are O, Si_GW, H, F, Hf_sv_GW and C. Each energy is the difference of two self-consistent total energies, with and without the hole (ΔSCF). The hole is spherical and has no spin, and the rest of the core is frozen. The runs have no spin. The electron leaves the slab. Our own classical correction turns the thin slab, with a hole in every cell, into a thick solid with one hole. It treats the hole as a charge in a layered dielectric (after Komsa and Pasquarello, Phys. Rev. Lett. 110, 095505, 2013), whose permittivity is the slab's own answer to a field in r²SCAN. With a hole the bands' fillings are held, with few or no empty bands, so VASP's warnings of too few bands and of their order are expected. The energy is minimised until a step gains under 3 meV, or for at most 16 steps (twice, if those still gain over 30), in PBEsol from the ground state's orbitals, and then in each other functional from the last one's. That aims at the state which grows out of the ground state, though where the hole pulls an empty level down, electrons can drift into it. Charges are Bader's, from critic2, and count the hole's own. They're only a rough guide to a shift, since a hole makes its atom's basin swell, and the border between two atoms of one element moves easily. So a species' gain of Bader electrons overstates what the hole draws from the slab, most of all where its atom is bonded to the surface. A bond here is a distance within about 0.4 Å of the sum of two covalent radii.", "scale": "The calculation gives only differences, so each functional is made to match one measured line of each element, which no shift depends on: Hf 4f7/2 at 14.2 eV from the Fermi level in hafnium (as given by the X-Ray Data Booklet), with HSE06 made to match r²SCAN on HfCl4 gas instead; O 1s at 539.9 eV in H2O gas (as given by Ozaki et al., 2016); C 1s at 290.84 eV in CH4 gas (as given by Wang and Chong, 2025); Si 2p3/2 at 107.1 eV in SiH4 gas (our estimate from the 107.3 eV that Ozaki et al., 2016 give for Si 2p, which we take for the doublet's centre). ", "known_errors": "Our lab check was on OH, water and small molecules on oxides, half of them on TiO₂. r²SCAN missed 14 measured shifts between two lines of one element in one sample by 0.30 eV on average, or 11% of their mean size (HSE06 by 0.31 eV and PBEsol by 0.29 eV), and by 1.1 at most, and had the right sign in 14 of the 14 of 0.2 eV or more. It missed 4 distances between lines of unlike elements by 0.34 eV on average, or 0.16% (HSE06 by 0.26 eV and PBEsol by 0.53 eV), and by 0.5 at most. That met our own marks. It had no case like this one, with such a species on this sort of substrate, so these values' errors may be larger. A transition metal's own line in a compound is less sure: r²SCAN missed 6 measured shifts of Ti, Cr, Fe and Co between gases by 0.45 eV on average, or 18% (HSE06 by 0.30 eV). The scale of Hf is set in a metallic crystal, and carries over to other materials less well. On such scales r²SCAN's binding energies of gases were off from measurements by -0.1 to +0.1 eV for Sn, -1.2 to -0.3 eV for Ti, -1.1 to -0.3 eV for Cr, +0.3 to +0.4 eV for Fe and +0.2 to +0.9 eV for Co (at most 0.3%), and no other element was tested. A distance between such a line and another element's has that error too, and shifts between like compounds should be surer. On the molecules by which we chose the PAW files, r²SCAN's shifts differed on average from those of all-electron PySCF, whose whole core relaxes, by 0.04 eV for Hf (2%; 3 molecules; 0.25 eV in the final-state part alone), 0.03 eV for O (2%; 8 molecules; 0.05 eV in the final-state part alone), 0.05 eV for C (1%; 10 molecules; 0.03 eV in the final-state part alone) and 0.18 eV for Si (7%; 6 molecules; 0.11 eV in the final-state part alone). In tests on a few insulators and semiconductors, a line moved by 0.03 eV on average and 0.16 at most with the holes twice as far apart, at the same coverage (21 holes, in PBEsol); by 0.03 eV on average and 0.10 at most with a thicker slab (9 holes, in PBEsol); by 0.01 eV on average and 0.08 at most with a finer k-mesh (15 holes, in PBEsol); by 0.03 eV on average and 0.13 at most with a cutoff of 600 eV and exact projectors (9 holes, in r²SCAN). Between our thin slabs of one compound, the distance of the substrate's own lines from each other varies by up to about 0.4 eV (0.7 in SrTiO₃). No shift of a surface species from a free molecule was checked against measurements, and such a one also has the error of the face's vacuum level. The lines are for this coverage, and include the field of the species in the other cells. In three PBEsol tests outside metals, a quarter of the coverage moved a line by 0.14 to 0.37 eV, or 14 to 27% of the species' change to the vacuum level. A line also depends on its structure: bonds 0.02 Å shorter moved one molecule's Hf 4f by 0.22 eV.", "substrate": {"about": "Its own lines are of a hole on one atom near the clean slab's middle, which is only 5 Å under its outermost atoms, moved by their initial-state shifts to the mean of that element's atoms there.", "binding_energy_eV": {"Si 2p3/2": {"r²SCAN": 109.51, "HSE06": 109.57, "PBEsol": 109.25}, "O 1s": {"r²SCAN": 538.8, "HSE06": 538.8, "PBEsol": 538.77}}, "standard_deviation_of_those_atoms'_levels_in_r²SCAN_eV": {"Si": 0.17, "O": 0.17}, "electronic_permittivity_in_the_slab's_middle_in_r²SCAN": 2.3, "change_of_the_vacuum_level_from_the_clean_face's_in_r²SCAN_eV": -0.52}, "lines": [{"line": "Hf 4f7/2", "atom": "Hf1", "which_is": "Hf in C4H12HfO4, bonded to 4 O, and to O of the surface", "atoms_like_it_with_itself": 1, "bond_lengths_ang": {"O": [1.9, 1.93, 1.95, 2.61], "surface O": [2.0]}, "height_over_the_clean_face's_outermost_heavy_atom_ang": 0.2, "binding_energy_eV": {"r²SCAN": 21.99, "HSE06": 22.02, "PBEsol": 21.64}, "shifts": [{"from": "free Hf(OMe)4's Hf bonded to 4 O", "eV": {"r²SCAN": 0.46, "HSE06": 0.47, "PBEsol": 0.44}, "initial-state_part_in_r²SCAN_eV": 1.09, "final-state_part_in_r²SCAN_eV": -0.63}], "in_r²SCAN": {"bader_charge_without_and_with_the_hole_e": [2.57, 2.73], "species'_gain_of_bader_electrons_with_the_hole": 0.21, "correction_for_the_hole's_images_already_included_eV": 2.41}}, {"line": "O 1s", "atom": "O2", "which_is": "O in C4H12HfO4, bonded to C and Hf, and to Si of the surface", "atoms_like_it_with_itself": 1, "bond_lengths_ang": {"C": [1.45], "Hf": [2.61], "surface Si": [1.64]}, "height_over_the_clean_face's_outermost_heavy_atom_ang": -1.8, "binding_energy_eV": {"r²SCAN": 538.87, "HSE06": 538.88, "PBEsol": 538.87}, "shifts": [{"from": "the substrate's own line", "eV": {"r²SCAN": 0.07, "HSE06": 0.08, "PBEsol": 0.09}, "initial-state_part_in_r²SCAN_eV": 0.36, "final-state_part_in_r²SCAN_eV": -0.29}, {"from": "free Hf(OMe)4's O bonded to C and Hf", "eV": {"r²SCAN": 1.98, "HSE06": 2.01, "PBEsol": 1.86}, "initial-state_part_in_r²SCAN_eV": 2.49, "final-state_part_in_r²SCAN_eV": -0.51}], "in_r²SCAN": {"bader_charge_without_and_with_the_hole_e": [-1.4, -0.8], "species'_gain_of_bader_electrons_with_the_hole": 0.17, "correction_for_the_hole's_images_already_included_eV": 2.21}}, {"line": "C 1s", "atom": "C3", "which_is": "C in C4H12HfO4, bonded to 3 H and O", "atoms_like_it_with_itself": 3, "bond_lengths_ang": {"H": [1.09, 1.09, 1.1], "O": [1.4]}, "height_over_the_clean_face's_outermost_heavy_atom_ang": 1.8, "binding_energy_eV": {"r²SCAN": 291.91, "HSE06": 291.95, "PBEsol": 291.84}, "shifts": [{"from": "free Hf(OMe)4's C bonded to 3 H and O", "eV": {"r²SCAN": -0.07, "HSE06": -0.06, "PBEsol": -0.1}, "initial-state_part_in_r²SCAN_eV": 0.58, "final-state_part_in_r²SCAN_eV": -0.65}], "in_r²SCAN": {"bader_charge_without_and_with_the_hole_e": [0.52, -0.53], "species'_gain_of_bader_electrons_with_the_hole": 0.09, "range_of_the_like_atoms'_initial-state_shifts_from_this_one_eV": [-0.05, 0.12], "correction_for_the_hole's_images_already_included_eV": 2.53}}, {"line": "C 1s", "atom": "C4", "which_is": "C in C4H12HfO4, bonded to 3 H and O", "atoms_like_it_with_itself": 1, "bond_lengths_ang": {"H": [1.08, 1.09, 1.09], "O": [1.45]}, "height_over_the_clean_face's_outermost_heavy_atom_ang": -1.3, "binding_energy_eV": {"r²SCAN": 292.22, "HSE06": 292.28, "PBEsol": 292.07}, "shifts": [{"from": "free Hf(OMe)4's C bonded to 3 H and O", "eV": {"r²SCAN": 0.24, "HSE06": 0.27, "PBEsol": 0.14}, "initial-state_part_in_r²SCAN_eV": 1.2, "final-state_part_in_r²SCAN_eV": -0.96}], "in_r²SCAN": {"bader_charge_without_and_with_the_hole_e": [0.4, -0.62], "species'_gain_of_bader_electrons_with_the_hole": 0.12, "correction_for_the_hole's_images_already_included_eV": 2.23}}, {"line": "O 1s", "atom": "O5", "which_is": "O in C4H12HfO4, bonded to C and Hf", "atoms_like_it_with_itself": 3, "bond_lengths_ang": {"C": [1.42], "Hf": [1.95]}, "height_over_the_clean_face's_outermost_heavy_atom_ang": -1.0, "binding_energy_eV": {"r²SCAN": 536.88, "HSE06": 536.85, "PBEsol": 536.95}, "shifts": [{"from": "the substrate's own line", "eV": {"r²SCAN": -1.93, "HSE06": -1.95, "PBEsol": -1.83}, "initial-state_part_in_r²SCAN_eV": -1.31, "final-state_part_in_r²SCAN_eV": -0.62}, {"from": "free Hf(OMe)4's O bonded to C and Hf", "eV": {"r²SCAN": -0.01, "HSE06": -0.02, "PBEsol": -0.06}, "initial-state_part_in_r²SCAN_eV": 0.81, "final-state_part_in_r²SCAN_eV": -0.82}], "in_r²SCAN": {"bader_charge_without_and_with_the_hole_e": [-1.22, -0.7], "species'_gain_of_bader_electrons_with_the_hole": 0.11, "range_of_the_like_atoms'_initial-state_shifts_from_this_one_eV": [-0.17, 0.12], "correction_for_the_hole's_images_already_included_eV": 2.31}}, {"line": "Si 2p3/2", "atom": "Si6", "which_is": "surface Si bonded to 3 O, and to O of the species", "atoms_like_it_with_itself": 1, "bond_lengths_ang": {"O": [1.6, 1.62, 1.63], "species O": [1.64]}, "height_over_the_clean_face's_outermost_heavy_atom_ang": -3.3, "binding_energy_eV": {"r²SCAN": 109.21, "HSE06": 109.28, "PBEsol": 108.95}, "shifts": [{"from": "the substrate's own line", "eV": {"r²SCAN": -0.3, "HSE06": -0.29, "PBEsol": -0.3}, "initial-state_part_in_r²SCAN_eV": -0.18, "final-state_part_in_r²SCAN_eV": -0.12}], "in_r²SCAN": {"bader_charge_without_and_with_the_hole_e": [3.22, 3.48], "correction_for_the_hole's_images_already_included_eV": 2.15}}, {"line": "O 1s", "atom": "O7", "which_is": "surface O bonded to Si, and to Hf of the species", "atoms_like_it_with_itself": 1, "bond_lengths_ang": {"Si": [1.58], "species Hf": [2.0]}, "height_over_the_clean_face's_outermost_heavy_atom_ang": -0.1, "binding_energy_eV": {"r²SCAN": 537.06, "HSE06": 537.08, "PBEsol": 537.1}, "shifts": [{"from": "the substrate's own line", "eV": {"r²SCAN": -1.74, "HSE06": -1.72, "PBEsol": -1.67}, "initial-state_part_in_r²SCAN_eV": -1.35, "final-state_part_in_r²SCAN_eV": -0.39}], "in_r²SCAN": {"bader_charge_without_and_with_the_hole_e": [-1.47, -0.82], "correction_for_the_hole's_images_already_included_eV": 2.32}}], "agreement_of_the_functionals": {"shifts_whose_sign_they_agree_on": 6, "shifts_whose_sign_they_disagree_on": 0, "other_shifts_within_0.1_eV_of_zero_in_one_or_more": 3, "their_mean_span": "0.07 eV, or 9% of the shifts' mean size"}, "clean_face's_top_atoms'_binding_energies_in_r²SCAN_eV": ["Si bonded to F and 3 O, 1.6 Å deep: 109.78", "O bonded to 2 Si, 2.7 Å deep: 538.83", "Si bonded to 2 F and 2 O, 1.5 Å deep: 110.30", "Si bonded to 4 O, 2.1 Å deep: 109.64"], "structure": {"about": "In Å, with z along the outward normal. The atoms with lines are numbered, and the rest of the species and the slab's nearest atoms follow.", "cell_ang": [[12.048, 0.0, 0.0], [-0.184, 12.041, 0.0], [0.0, 0.0, 24.0]], "atoms": ["Hf1 0.00 0.00 0.00", "O2 -0.86 -1.39 -2.04", "C3 0.76 -2.66 1.64", "C4 -1.92 -2.24 -1.53", "O5 1.36 0.78 -1.16", "Si6 -0.13 -1.70 -3.48", "O7 -1.82 0.75 -0.33", "O 0.27 -1.80 0.65", "H 1.73 -3.07 1.34", "H 0.88 -2.14 2.59", "H 0.07 -3.50 1.78", "C 2.31 1.80 -0.91", "H 1.92 2.77 -1.24", "H 2.55 1.86 0.16", "H 3.23 1.60 -1.46", "C 0.22 2.09 2.43", "O 0.38 1.01 1.56", "H -0.76 2.56 2.29", "H 0.99 2.85 2.24", "H 0.30 1.76 3.47", "H -1.58 -2.66 -0.59", "H -2.80 -1.63 -1.39", "H -2.13 -3.04 -2.23", "Si -2.32 1.95 -1.23", "O 0.56 -0.31 -3.87", "O -1.08 -2.13 -4.72", "O 0.92 -2.92 -3.28", "F -4.68 -0.80 -1.26", "O 0.35 -4.20 -1.03", "O -2.85 -3.99 -4.51", "O -6.27 1.17 -1.76", "O -1.81 1.74 -2.76", "O -3.92 2.14 -1.11", "F -1.69 3.34 -0.78", "O 3.06 -0.50 -3.05", "O -1.95 -5.49 -1.19", "O -3.52 -1.47 -4.18", "O 2.03 1.86 -4.04", "O 2.59 -2.62 -1.35", "Si -2.61 -2.49 -5.04", "O 1.80 4.46 -3.63", "F -4.31 -4.56 -1.01", "Si 2.06 0.23 -4.09", "Si 1.56 -3.68 -1.98", "Si -3.48 -5.78 -1.55", "Si -0.37 -5.62 -1.35", "O 4.83 -1.25 -1.32"]}, "run_times": ["the ground state of a slab in VASP, in PBEsol and then r²SCAN and then HSE06, with its answer to a field (116 atoms): 1,198 s on 16 vCPUs (AMD EPYC).", "a core hole of a slab in VASP, in PBEsol and then r²SCAN and then HSE06, 7 runs (116 atoms): 610 to 1,279 s each on 16 vCPUs (AMD EPYC, Intel Xeon)."]}